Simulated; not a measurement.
{"formula": "K3TbDy2O6", "space_group": "C2/m", "property": "relaxed structure and formation energy", "method": {"name": "r²SCAN", "program": "our DFT code", "known_error": "On compounds of trivalent lanthanides with 4f in the core in our tests, it missed measured volumes by 1.5% and five formation enthalpies by 0.1 eV per atom on average. Its competing phases and elements may have used any of our builds. Put on one zero, their energies agreed within 0.13 meV per atom in nine of ten, but about one magnetic run in fifty ended in another state."}, "notes": ["A learned potential took the relaxation's first steps, and DFT finished it. No distortion of lower symmetry was looked for, except any that an order of spins or orbitals brings, so the crystal may be unstable against one.", "The hull is built from a list of measured and predicted phases of these elements, in the same method. Most of those were relaxed by a learned potential and then loosely by DFT, which in a few left the potential's cell as it was.", "A label such as K1 counts that element's sites, in the structure's order.", "The formation energy is relative to bcc K, hcp Tb (taken without spin, though weak 5d moments would lower that metal by about 20 meV per atom in r²SCAN with 4f frozen), hcp Dy (taken without spin, though weak 5d moments would lower that metal by about 20 meV per atom in r²SCAN with 4f frozen) and O₂ molecules.", "Our list of phases has no other structure of this formula, so none was compared.", "Tb and Dy are calculated as trivalent, with their 4f electrons held in the core, so those moments and levels are left out. Their PAW files are pslibrary's, regenerated with an added f projector that was set by agreement with VASP.", "Holding 4f in the core leaves false steps in formation energy from one lanthanide to the next. In our tests against measurement, and relative to La₂O₃, the sesquioxides in plain r²SCAN are bound too weakly by 0.4 eV for each Pr, 0.25 for Nd and 0.1 for Sm, and too strongly by up to 0.1 for Tb to Er and 0.2 for Tm. Gd's and Lu's, with 4f in the valence, are 0.15 and 0.2 too weak on that scale. The steps are smaller in alloys. The energy above the hull mostly cancels these steps. A frozen 4f shell overstates the lanthanides' contraction. In our r²SCAN tests against measured cells, insulators' volumes were typically 2% too large with Pr or Nd and 1 to 2% too small with Dy to Tm, against 0.5% too large with Y, La or Lu. Tb's filled 4f level can really lie above the anions' bands, and narrow the gap greatly. Tb₂O₃'s measured optical gap is 3.8 eV (quoted by Gillen et al., arXiv:1208.0503), while in our test HSE06 gave 5.1 with Tb's 4f shell frozen.", "The gap in r²SCAN is usually too narrow, unless a real 4f level lies inside it."], "structure": {"cell": {"a": 5.994, "b": 10.383, "c": 6.511, "beta": 107.87}, "sites": [["K", "2a", 0, 0, 0], ["K", "4g", 0, 0.3331, 0], ["Tb", "2d", 0, 0.5, 0.5], ["Dy", "4h", 0, 0.1667, 0.5], ["O", "4i", 0.2272, 0, 0.6866], ["O", "8j", 0.2297, 0.3325, 0.6866]], "relaxed_in": "r²SCAN", "before_relaxation": {"source": "a calculated one from the Alexandria database", "space_group": "C2/m", "cell": {"a": 6.048, "b": 10.476, "c": 6.582, "beta": 107.84}, "sites": [["K", "2a", 0, 0, 0], ["K", "4g", 0, 0.3331, 0], ["Tb", "2d", 0, 0.5, 0.5], ["Dy", "4h", 0, 0.1667, 0.5], ["O", "4i", 0.2272, 0, 0.6856], ["O", "8j", 0.2292, 0.3327, 0.6855]]}}, "values": {"formation_energy_eV_per_atom": -3.027, "energy_above_hull_meV_per_atom": 0, "band_gap_eV": 4.46, "gap_is_direct": false, "least_direct_gap_eV": 4.59, "density_g_per_cm3": 6.0, "volume_Å3_per_atom": 16.07, "magnetic_order_without_4f_moments": "none", "dimensions_of_bonding": 3, "is_polar": false, "nearest_neighbours_Å": {"Dy–O": 2.3, "Tb–O": 2.32, "K–O": 2.78}, "neighbours": {"K1": "6 O (2 at 2.78 and 4 at 2.79 Å) [KO₆ octahedron, angles 77 to 103°]", "K2": "6 O (2 at 2.78 and 4 at 2.79 Å) [KO₆ octahedron, angles 77 to 104°]", "Tb": "6 O at 2.32 Å [TbO₆ octahedron, angles 83 to 97°]", "Dy": "6 O at 2.30 Å [DyO₆ octahedron, angles 83 to 97°]", "O1": "2 Dy at 2.30 Å, 1 Tb at 2.32 Å and 3 K (1 at 2.78 and 2 at 2.79 Å)", "O2": "2 Dy at 2.30 Å, 1 Tb at 2.32 Å and 3 K (1 at 2.78 and 2 at 2.79 Å)"}, "shortest_distances_of_other_pairs_Å": {"K–K": 3.46, "Tb–Dy": 3.46, "Dy–Dy": 3.46, "K–Dy": 3.69, "K–Tb": 3.69}, "lowest_mixture_of_other_formulas": [{"formula": "KDyO2", "space_group": "R-3m", "share_of_atoms": 0.667, "formation_energy_eV_per_atom": -3.037, "structure_is_from": "the Materials Project"}, {"formula": "KTbO2", "space_group": "R-3m", "share_of_atoms": 0.333, "formation_energy_eV_per_atom": -3.01, "structure_is_by_analogy": true}], "energy_above_that_mixture_meV_per_atom": 0}, "notes_on_the_results": {"notes": ["Through its 6 O, Tb shares edges with 6 Dy. Through its 6 O, Dy shares edges with 3 Tb and 3 Dy. That count leaves out K.", "No moments survive from a start with parallel spins.", "The band gap is indirect, from Γ to the zone-boundary point k = (0, 1, 0). The least direct gap lies at the zone-boundary point k = (0.5, 0.5, −0.5). Here k is in the reciprocal axes of the conventional cell."]}, "run_times": {"relaxation_and_ground_state": ["The learned potential PET-OMat, first guess at the structure, which DFT may not use (12 atoms): 11 s on 4 vCPUs (AMD EPYC).", "Our DFT code, r²SCAN single point, 2 runs (12 atoms): 22 s (48 k-points, spin-polarised) and 37 s (200 k-points) on 4 vCPUs (Intel Xeon).", "Our DFT code, r²SCAN relaxation (12 atoms, 48 k-points, 5 steps): 15 s on 4 vCPUs (Intel Xeon).", "Our DFT code, r²SCAN single point with band energies (12 atoms, 48 k-points, bands at 118 k-points): 11 s on 16 vCPUs (Intel Xeon).", "Our DFT code, r²SCAN single point with band energies, 2 runs (12 atoms, 48 k-points): 18 s (bands at 27 k-points) and 21 s (bands at 63 k-points) on 4 vCPUs (Intel Xeon).", "Together these used 11 vCPU-minutes."]}}